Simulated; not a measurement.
{"material": "amorphous Sr₀.₈Zr₀.₂O₁.₂ on GaN", "family": "amorphous insulators on GaN and silicon carbide", "design": {"channel": "GaN", "host": "Sr", "guest": "Zr", "share": 0.2, "nitrogen": 0}, "what": "one periodic stack of amorphous Sr₀.₈Zr₀.₂O₁.₂ and GaN(0001), with two interfaces", "formula": "Ga120Sr40Zr10H18N120O69", "method": "Quenched from the melt with the learned potential PET-MAD, and partly relaxed in r²SCAN with the channel's inner planes held. The barriers use this stack's line-up, HSE06 edges for the channel, and dielectric-dependent PBE0 edges for the vibrating glass. The channel is two mirrored halves, whose backs are capped with hydrogen and face each other across a gap.", "check_against_measurements": {"summary": "Barriers for holes were compared with 18 photoemission values from three groups, mostly of simple oxides on GaN. A change of insulator within one group's values was 0.63 eV off, against 1.03 eV for predicting no change, but among the metal oxides alone it was hardly better than predicting no change. Barriers for electrons failed the same check (1.6 eV off, no better than no change), and oxynitrides, the interface's own dipole and the other properties are unchecked.", "properties": {"barrier for holes": {"bar": "missed, with an error in a change of 0.63 eV, where 0.5 was allowed and predicting no change gives 1.03", "least_change_taken_as_resolved": "0.65 eV"}}, "failed": {"barrier for electrons": "an error in a change of 1.63 eV, against a bar of 0.50 and 1.60 for predicting no change"}}, "known_limit": "Against 12 measured cases on GaN and SiC, ten of this method's conduction edges were within about 0.8 eV, as often high as low. MgO's was about 3 eV too low, and that of an oxide of Al and Ti 1.5 eV too high. So a change in the barrier for electrons between insulators was no better than predicting none.", "caveats": ["By our own rule, a cell is partly crystallised if its cations' strongest Bragg peak is over half a perfect crystal's. Glassy ones have 0.15 to 0.4 of it, and some lie between.", "The hybrid's gaps of these glasses can miss those of real films by about 2 eV either way. Silica's is 9.9 eV against a measured 8.9 (Afanas'ev and Stesmans, 2000), and MgO's barriers on GaN are 2.3 eV for holes and 0.1 for electrons, against a measured 1.2 and 2.8 (Supardan and colleagues, 2019)."], "quench_ps": 13.8, "partly_crystallised": false, "strongest_bragg_peak_of_the_cations": 0.444, "barriers_ev": {"electrons": 2.065, "holes": -0.425}, "r2scan_gap_at_one_k_point_ev": 0.973, "largest_force_left_ev_angstrom": 0.198, "structure_from_learned_potential": {"lattice_angstrom": [[9.567, 5.524, 0.0], [-9.567, 5.524, 0.0], [0.0, 0.0, 52.565]], "sites_fractional": [["Ga", 0.0052, 0.4941, 0.5334], ["Ga", 0.165, 0.8267, 0.538], ["Ga", 0.0073, 0.0018, 0.5384], ["Ga", 0.1673, 0.3296, 0.5347], ["Ga", 0.3371, 0.6709, 0.5232], ["Ga", 0.3354, 0.1642, 0.5357], ["Ga", 0.5051, 0.5022, 0.527], ["Ga", 0.6616, 0.8232, 0.5359], ["Ga", 0.5003, 0.0033, 0.5346], ["Ga", 0.6737, 0.3375, 0.5261], ["Ga", 0.8286, 0.6511, 0.5369], ["Ga", 0.8353, 0.1649, 0.5364], ["N", 0.1668, 0.6652, 0.5205], ["N", 0.3295, 0.996, 0.5227], ["N", 0.1719, 0.1669, 0.522], ["N", 0.336, 0.4999, 0.5209], ["N", 0.5052, 0.8386, 0.5207], ["N", 0.5024, 0.333, 0.5209], ["N", 0.6727, 0.6657, 0.5209], ["N", 0.8321, 0.9939, 0.5245], ["N", 0.67, 0.1674, 0.5212], ["N", 0.843, 0.4999, 0.52], ["N", 0.996, 0.8259, 0.525], ["N", 0.0019, 0.3264, 0.5213], ["Ga", 0.1629, 0.6674, 0.4834], ["Ga", 0.3317, 0.9986, 0.4855], ["Ga", 0.1664, 0.1654, 0.4852], ["Ga", 0.3314, 0.4967, 0.4825], ["Ga", 0.5047, 0.8379, 0.4833], ["Ga", 0.4981, 0.3307, 0.4828], ["Ga", 0.6705, 0.6695, 0.4838], ["Ga", 0.8349, 0.9999, 0.4863], ["Ga", 0.6679, 0.1647, 0.4838], ["Ga", 0.8365, 0.5028, 0.4832], ["Ga", 0.9998, 0.8333, 0.4866], ["Ga", 0.9995, 0.3316, 0.4847], ["N", 0.0, 0.5, 0.4722], ["N", 0.1667, 0.8333, 0.4722], ["N", 0.0, 0.0, 0.4722], ["N", 0.1667, 0.3333, 0.4722], ["N", 0.3333, 0.6667, 0.4722], ["N", 0.3333, 0.1667, 0.4722], ["N", 0.5, 0.5, 0.4722], ["N", 0.6667, 0.8333, 0.4722], ["N", 0.5, 0.0, 0.4722], ["N", 0.6667, 0.3333, 0.4722], ["N", 0.8333, 0.6667, 0.4722], ["N", 0.8333, 0.1667, 0.4722], ["Ga", 0.0, 0.5, 0.435], ["Ga", 0.1667, 0.8333, 0.435], ["Ga", 0.0, 0.0, 0.435], ["Ga", 0.1667, 0.3333, 0.435], ["Ga", 0.3333, 0.6667, 0.435], ["Ga", 0.3333, 0.1667, 0.435], ["Ga", 0.5, 0.5, 0.435], ["Ga", 0.6667, 0.8333, 0.435], ["Ga", 0.5, 0.0, 0.435], ["Ga", 0.6667, 0.3333, 0.435], ["Ga", 0.8333, 0.6667, 0.435], ["Ga", 0.8333, 0.1667, 0.435], ["N", 0.1667, 0.6667, 0.4228], ["N", 0.3333, 1.0, 0.4228], ["N", 0.1667, 0.1667, 0.4228], ["N", 0.3333, 0.5, 0.4228], ["N", 0.5, 0.8333, 0.4228], ["N", 0.5, 0.3333, 0.4228], ["N", 0.6667, 0.6667, 0.4228], ["N", 0.8333, 1.0, 0.4228], ["N", 0.6667, 0.1667, 0.4228], ["N", 0.8333, 0.5, 0.4228], ["N", 0.0, 0.8333, 0.4228], ["N", 1.0, 0.3333, 0.4228], ["Ga", 0.1667, 0.6667, 0.3855], ["Ga", 0.3333, 1.0, 0.3855], ["Ga", 0.1667, 0.1667, 0.3855], ["Ga", 0.3333, 0.5, 0.3855], ["Ga", 0.5, 0.8333, 0.3855], ["Ga", 0.5, 0.3333, 0.3855], ["Ga", 0.6667, 0.6667, 0.3855], ["Ga", 0.8333, 1.0, 0.3855], ["Ga", 0.6667, 0.1667, 0.3855], ["Ga", 0.8333, 0.5, 0.3855], ["Ga", 0.0, 0.8333, 0.3855], ["Ga", 1.0, 0.3333, 0.3855], ["N", 0.0, 0.5, 0.3734], ["N", 0.1667, 0.8333, 0.3734], ["N", 0.0, 0.0, 0.3734], ["N", 0.1667, 0.3333, 0.3734], ["N", 0.3333, 0.6667, 0.3734], ["N", 0.3333, 0.1667, 0.3734], ["N", 0.5, 0.5, 0.3734], ["N", 0.6667, 0.8333, 0.3734], ["N", 0.5, 0.0, 0.3734], ["N", 0.6667, 0.3333, 0.3734], ["N", 0.8333, 0.6667, 0.3734], ["N", 0.8333, 0.1667, 0.3734], ["Ga", 0.0, 0.5, 0.3361], ["Ga", 0.1667, 0.8333, 0.3361], ["Ga", 0.0, 0.0, 0.3361], ["Ga", 0.1667, 0.3333, 0.3361], ["Ga", 0.3333, 0.6667, 0.3361], ["Ga", 0.3333, 0.1667, 0.3361], ["Ga", 0.5, 0.5, 0.3361], ["Ga", 0.6667, 0.8333, 0.3361], ["Ga", 0.5, 0.0, 0.3361], ["Ga", 0.6667, 0.3333, 0.3361], ["Ga", 0.8333, 0.6667, 0.3361], ["Ga", 0.8333, 0.1667, 0.3361], ["N", 0.1667, 0.6667, 0.324], ["N", 0.3333, 1.0, 0.324], ["N", 0.1667, 0.1667, 0.324], ["N", 0.3333, 0.5, 0.324], ["N", 0.5, 0.8333, 0.324], ["N", 0.5, 0.3333, 0.324], ["N", 0.6667, 0.6667, 0.324], ["N", 0.8333, 1.0, 0.324], ["N", 0.6667, 0.1667, 0.324], ["N", 0.8333, 0.5, 0.324], ["N", 0.0, 0.8333, 0.324], ["N", 1.0, 0.3333, 0.324], ["H", 0.3333, 1.0, 0.3046], ["H", 0.1667, 0.1667, 0.3046], ["H", 0.3333, 0.5, 0.3046], ["H", 0.5, 0.8333, 0.3046], ["H", 0.6667, 0.6667, 0.3046], ["H", 0.6667, 0.1667, 0.3046], ["H", 0.8333, 0.5, 0.3046], ["H", 0.0, 0.8333, 0.3046], ["H", 1.0, 0.3333, 0.3046], ["Ga", 0.9957, 0.4965, 0.9986], ["Ga", 0.1676, 0.8363, 0.0058], ["Ga", 0.0021, 0.0129, 0.9988], ["Ga", 0.1761, 0.3395, 0.9995], ["Ga", 0.3357, 0.6709, 0.9978], ["Ga", 0.3286, 0.1656, 0.9981], ["Ga", 0.5022, 0.5012, 0.0083], ["Ga", 0.667, 0.8359, 0.9973], ["Ga", 0.5057, 0.0075, 0.9982], ["Ga", 0.6696, 0.3389, 0.9975], ["Ga", 0.8446, 0.6729, 0.9985], ["Ga", 0.837, 0.1698, 0.0101], ["N", 0.1643, 0.6654, 0.0112], ["N", 0.3368, 0.003, 0.0119], ["N", 0.169, 0.1714, 0.0128], ["N", 0.3382, 0.5085, 0.0134], ["N", 0.5021, 0.838, 0.0111], ["N", 0.4999, 0.3307, 0.0116], ["N", 0.6736, 0.6703, 0.011], ["N", 0.8303, 0.9978, 0.0132], ["N", 0.6706, 0.1757, 0.0126], ["N", 0.8334, 0.5027, 0.0119], ["N", 0.003, 0.8439, 0.012], ["N", 0.0075, 0.3376, 0.0128], ["Ga", 0.1667, 0.6651, 0.0494], ["Ga", 0.3353, 0.0019, 0.0496], ["Ga", 0.1671, 0.1671, 0.0492], ["Ga", 0.3319, 0.5012, 0.0504], ["Ga", 0.5004, 0.8339, 0.0483], ["Ga", 0.4999, 0.3302, 0.0497], ["Ga", 0.6702, 0.6699, 0.0496], ["Ga", 0.8329, 0.9966, 0.0504], ["Ga", 0.664, 0.1676, 0.0502], ["Ga", 0.833, 0.5, 0.0488], ["Ga", 0.9992, 0.8348, 0.0497], ["Ga", 0.0042, 0.337, 0.0504], ["N", 0.0, 0.5, 0.0616], ["N", 0.1667, 0.8333, 0.0616], ["N", 0.0, 0.0, 0.0616], ["N", 0.1667, 0.3333, 0.0616], ["N", 0.3333, 0.6667, 0.0616], ["N", 0.3333, 0.1667, 0.0616], ["N", 0.5, 0.5, 0.0616], ["N", 0.6667, 0.8333, 0.0616], ["N", 0.5, 0.0, 0.0616], ["N", 0.6667, 0.3333, 0.0616], ["N", 0.8333, 0.6667, 0.0616], ["N", 0.8333, 0.1667, 0.0616], ["Ga", 0.0, 0.5, 0.0988], ["Ga", 0.1667, 0.8333, 0.0988], ["Ga", 0.0, 0.0, 0.0988], ["Ga", 0.1667, 0.3333, 0.0988], ["Ga", 0.3333, 0.6667, 0.0988], ["Ga", 0.3333, 0.1667, 0.0988], ["Ga", 0.5, 0.5, 0.0988], ["Ga", 0.6667, 0.8333, 0.0988], ["Ga", 0.5, 0.0, 0.0988], ["Ga", 0.6667, 0.3333, 0.0988], ["Ga", 0.8333, 0.6667, 0.0988], ["Ga", 0.8333, 0.1667, 0.0988], ["N", 0.1667, 0.6667, 0.111], ["N", 0.3333, 1.0, 0.111], ["N", 0.1667, 0.1667, 0.111], ["N", 0.3333, 0.5, 0.111], ["N", 0.5, 0.8333, 0.111], ["N", 0.5, 0.3333, 0.111], ["N", 0.6667, 0.6667, 0.111], ["N", 0.8333, 1.0, 0.111], ["N", 0.6667, 0.1667, 0.111], ["N", 0.8333, 0.5, 0.111], ["N", 0.0, 0.8333, 0.111], ["N", 1.0, 0.3333, 0.111], ["Ga", 0.1667, 0.6667, 0.1482], ["Ga", 0.3333, 1.0, 0.1482], ["Ga", 0.1667, 0.1667, 0.1482], ["Ga", 0.3333, 0.5, 0.1482], ["Ga", 0.5, 0.8333, 0.1482], ["Ga", 0.5, 0.3333, 0.1482], ["Ga", 0.6667, 0.6667, 0.1482], ["Ga", 0.8333, 1.0, 0.1482], ["Ga", 0.6667, 0.1667, 0.1482], ["Ga", 0.8333, 0.5, 0.1482], ["Ga", 0.0, 0.8333, 0.1482], ["Ga", 1.0, 0.3333, 0.1482], ["N", 0.0, 0.5, 0.1604], ["N", 0.1667, 0.8333, 0.1604], ["N", 0.0, 0.0, 0.1604], ["N", 0.1667, 0.3333, 0.1604], ["N", 0.3333, 0.6667, 0.1604], ["N", 0.3333, 0.1667, 0.1604], ["N", 0.5, 0.5, 0.1604], ["N", 0.6667, 0.8333, 0.1604], ["N", 0.5, 0.0, 0.1604], ["N", 0.6667, 0.3333, 0.1604], ["N", 0.8333, 0.6667, 0.1604], ["N", 0.8333, 0.1667, 0.1604], ["Ga", 0.0, 0.5, 0.1976], ["Ga", 0.1667, 0.8333, 0.1976], ["Ga", 0.0, 0.0, 0.1976], ["Ga", 0.1667, 0.3333, 0.1976], ["Ga", 0.3333, 0.6667, 0.1976], ["Ga", 0.3333, 0.1667, 0.1976], ["Ga", 0.5, 0.5, 0.1976], ["Ga", 0.6667, 0.8333, 0.1976], ["Ga", 0.5, 0.0, 0.1976], ["Ga", 0.6667, 0.3333, 0.1976], ["Ga", 0.8333, 0.6667, 0.1976], ["Ga", 0.8333, 0.1667, 0.1976], ["N", 0.1667, 0.6667, 0.2098], ["N", 0.3333, 1.0, 0.2098], ["N", 0.1667, 0.1667, 0.2098], ["N", 0.3333, 0.5, 0.2098], ["N", 0.5, 0.8333, 0.2098], ["N", 0.5, 0.3333, 0.2098], ["N", 0.6667, 0.6667, 0.2098], ["N", 0.8333, 1.0, 0.2098], ["N", 0.6667, 0.1667, 0.2098], ["N", 0.8333, 0.5, 0.2098], ["N", 0.0, 0.8333, 0.2098], ["N", 1.0, 0.3333, 0.2098], ["H", 0.3333, 1.0, 0.2292], ["H", 0.1667, 0.1667, 0.2292], ["H", 0.3333, 0.5, 0.2292], ["H", 0.5, 0.8333, 0.2292], ["H", 0.6667, 0.6667, 0.2292], ["H", 0.6667, 0.1667, 0.2292], ["H", 0.8333, 0.5, 0.2292], ["H", 0.0, 0.8333, 0.2292], ["H", 1.0, 0.3333, 0.2292], ["O", 0.187, 0.4404, 0.7947], ["Sr", 0.6589, 0.2597, 0.5888], ["Sr", 0.2885, 0.2923, 0.8207], ["Sr", 0.1466, 0.4791, 0.7076], ["Sr", 0.3436, 0.9657, 0.5987], ["O", 0.3539, 0.6069, 0.6825], ["O", 0.5723, 0.2819, 0.7529], ["O", 0.4333, 0.1837, 0.8268], ["Zr", 0.5565, 0.1887, 0.8542], ["O", 0.0888, 0.6635, 0.7015], ["O", 0.1958, 0.3609, 0.569], ["Sr", 0.8236, 0.0804, 0.7114], ["O", 0.9311, 0.4907, 0.9128], ["O", 0.4786, 0.9853, 0.8558], ["Sr", 0.6627, 0.527, 0.7626], ["Sr", 0.5901, 0.8885, 0.8801], ["Sr", 0.4817, 0.1917, 0.9318], ["O", 0.1505, 0.5114, 0.6139], ["O", 0.9194, 0.0023, 0.7504], ["Sr", 0.8113, 0.7808, 0.7245], ["O", 0.8597, 0.3013, 0.7315], ["O", 0.5384, 0.0506, 0.9651], ["O", 0.7128, 0.5802, 0.9243], ["O", 0.0979, 0.2995, 0.8552], ["O", 0.2454, 0.3295, 0.736], ["Sr", 0.8312, 0.1785, 0.6458], ["O", 0.7703, 0.9506, 0.6329], ["O", 0.3048, 0.1512, 0.9643], ["O", 0.6748, 0.8292, 0.963], ["O", 0.7843, 0.7541, 0.7832], ["O", 0.8595, 0.953, 0.818], ["Sr", 0.6639, 0.8936, 0.7776], ["O", 0.0024, 0.2553, 0.6828], ["Sr", 0.4146, 0.1744, 0.6507], ["O", 0.344, 0.3319, 0.921], ["O", 0.1256, 0.8933, 0.787], ["O", 0.2341, 0.0863, 0.6183], ["O", 0.5435, 0.6593, 0.7449], ["Zr", 0.8305, 0.5172, 0.942], ["Zr", 0.6969, 0.2018, 0.7546], ["Sr", 0.8726, 0.8547, 0.9345], ["O", 0.2596, 0.621, 0.7466], ["Sr", 0.7725, 0.7759, 0.6622], ["Sr", 0.1185, 0.734, 0.7538], ["Sr", 0.6299, 0.6043, 0.5976], ["O", 0.6685, 0.359, 0.9624], ["Zr", 0.1656, 0.1913, 0.9413], ["O", 0.3336, 0.2965, 0.6758], ["O", 0.4975, 0.2563, 0.8843], ["Sr", 0.2449, 0.5498, 0.8372], ["O", 0.0279, 0.2513, 0.9256], ["O", 0.0549, 0.0406, 0.5714], ["Sr", 0.2503, 0.9065, 0.8307], ["Sr", 0.3212, 0.1829, 0.7607], ["O", 0.3227, 0.9423, 0.6715], ["O", 0.2162, 0.9575, 0.7267], ["O", 0.8655, 0.3551, 0.6135], ["Sr", 0.2475, 0.4189, 0.6466], ["O", 0.1076, 0.1444, 0.7909], ["O", 0.1058, 0.0352, 0.9168], ["O", 0.998, 0.9016, 0.6869], ["Zr", 0.3611, 0.5556, 0.772], ["Sr", 0.9755, 0.9599, 0.6139], ["Sr", 0.04, 0.2703, 0.7632], ["Sr", 0.9135, 0.207, 0.8245], ["Sr", 0.8991, 0.2289, 0.8873], ["O", 0.1258, 0.6711, 0.8466], ["O", 0.4469, 0.4367, 0.7862], ["O", 0.7017, 0.5867, 0.6945], ["O", 0.7891, 0.6911, 0.8566], ["O", 0.6757, 0.0678, 0.9139], ["O", 0.5224, 0.0269, 0.5681], ["Zr", 0.1557, 0.8616, 0.6936], ["Sr", 0.1441, 0.1572, 0.7], ["O", 0.027, 0.492, 0.5671], ["O", 0.8833, 0.6261, 0.7418], ["O", 0.6146, 0.0094, 0.7419], ["O", 0.8351, 0.1848, 0.5708], ["O", 0.9605, 0.4536, 0.9651], ["Zr", 0.2516, 0.2348, 0.5938], ["Sr", 0.97, 0.6142, 0.6001], ["O", 0.4928, 0.6863, 0.9093], ["O", 0.4229, 0.8013, 0.6128], ["O", 0.8363, 0.9904, 0.8738], ["O", 0.432, 0.4995, 0.8484], ["Sr", 0.8416, 0.4938, 0.7058], ["O", 0.7649, 0.5571, 0.5674], ["Sr", 0.4619, 0.4871, 0.7038], ["O", 0.9011, 0.6912, 0.965], ["Sr", 0.2236, 0.1937, 0.8805], ["O", 0.7738, 0.2925, 0.8525], ["O", 0.3804, 0.2037, 0.5693], ["O", 0.0726, 0.2252, 0.6152], ["Sr", 0.4811, 0.5491, 0.9452], ["O", 0.4594, 0.7055, 0.7983], ["Sr", 0.4596, 0.7912, 0.7183], ["Sr", 0.4691, 0.8429, 0.6556], ["Zr", 0.9084, 0.9007, 0.8515], ["O", 0.5765, 0.1213, 0.6264], ["Zr", 0.9745, 0.9386, 0.7845], ["Sr", 0.6106, 0.6276, 0.8194], ["O", 0.9865, 0.0519, 0.9658], ["O", 0.2186, 0.3688, 0.9664], ["O", 0.1117, 0.9899, 0.852], ["O", 0.3329, 0.6651, 0.9637], ["Sr", 0.9138, 0.5556, 0.8664], ["Sr", 0.8136, 0.1613, 0.95], ["Sr", 0.3021, 0.6412, 0.5821], ["Zr", 0.014, 0.3432, 0.5934], ["Sr", 0.1439, 0.4955, 0.9354], ["O", 0.7889, 0.1787, 0.7849], ["Sr", 0.5024, 0.8588, 0.9397], ["Sr", 0.5506, 0.5163, 0.8864], ["O", 0.5985, 0.7542, 0.5677], ["Sr", 0.6497, 0.9534, 0.5953], ["O", 0.6616, 0.8826, 0.6903], ["O", 0.8384, 0.7058, 0.6221], ["O", 0.4023, 0.3981, 0.6123], ["O", 0.1724, 0.7914, 0.5714]]}, "structure_after_r2scan": {"lattice_angstrom": [[9.567, 5.524, 0.0], [-9.567, 5.524, 0.0], [0.0, 0.0, 52.565]], "sites_fractional": [["Ga", 0.0032, 0.4915, 0.5333], ["Ga", 0.1642, 0.8234, 0.5384], ["Ga", 0.0042, 0.9992, 0.5389], ["Ga", 0.1636, 0.3258, 0.5344], ["Ga", 0.3387, 0.6713, 0.5242], ["Ga", 0.3347, 0.1637, 0.5351], ["Ga", 0.5055, 0.5008, 0.5293], ["Ga", 0.66, 0.8195, 0.5349], ["Ga", 0.4994, 0.0039, 0.5353], ["Ga", 0.674, 0.3539, 0.5323], ["Ga", 0.8243, 0.6461, 0.5337], ["Ga", 0.8302, 0.1631, 0.5363], ["N", 0.1671, 0.6629, 0.5209], ["N", 0.3275, 0.9933, 0.5228], ["N", 0.1681, 0.163, 0.5221], ["N", 0.3353, 0.4987, 0.5217], ["N", 0.5057, 0.8395, 0.5207], ["N", 0.4979, 0.3315, 0.5204], ["N", 0.6708, 0.6636, 0.5199], ["N", 0.8303, 0.9925, 0.5244], ["N", 0.6674, 0.1754, 0.5231], ["N", 0.8463, 0.5001, 0.5189], ["N", 0.9948, 0.8243, 0.5252], ["N", 0.9992, 0.3234, 0.5211], ["Ga", 0.163, 0.6668, 0.4838], ["Ga", 0.3318, 0.9985, 0.4857], ["Ga", 0.1663, 0.165, 0.4854], ["Ga", 0.3321, 0.4967, 0.4833], ["Ga", 0.5044, 0.8382, 0.4835], ["Ga", 0.4992, 0.3311, 0.4836], ["Ga", 0.6689, 0.668, 0.4834], ["Ga", 0.8345, 0.9998, 0.4864], ["Ga", 0.6678, 0.1685, 0.4855], ["Ga", 0.835, 0.5003, 0.4832], ["Ga", 0.9995, 0.8328, 0.4866], ["Ga", 0.999, 0.3312, 0.4847], ["N", 0.0, 0.5, 0.4722], ["N", 0.1667, 0.8333, 0.4722], ["N", 0.0, 0.0, 0.4722], ["N", 0.1667, 0.3333, 0.4722], ["N", 0.3333, 0.6667, 0.4722], ["N", 0.3333, 0.1667, 0.4722], ["N", 0.5, 0.5, 0.4722], ["N", 0.6667, 0.8333, 0.4722], ["N", 0.5, 0.0, 0.4722], ["N", 0.6667, 0.3333, 0.4722], ["N", 0.8333, 0.6667, 0.4722], ["N", 0.8333, 0.1667, 0.4722], ["Ga", 0.0, 0.5, 0.435], ["Ga", 0.1667, 0.8333, 0.435], ["Ga", 0.0, 0.0, 0.435], ["Ga", 0.1667, 0.3333, 0.435], ["Ga", 0.3333, 0.6667, 0.435], ["Ga", 0.3333, 0.1667, 0.435], ["Ga", 0.5, 0.5, 0.435], ["Ga", 0.6667, 0.8333, 0.435], ["Ga", 0.5, 0.0, 0.435], ["Ga", 0.6667, 0.3333, 0.435], ["Ga", 0.8333, 0.6667, 0.435], ["Ga", 0.8333, 0.1667, 0.435], ["N", 0.1667, 0.6667, 0.4228], ["N", 0.3333, 1.0, 0.4228], ["N", 0.1667, 0.1667, 0.4228], ["N", 0.3333, 0.5, 0.4228], ["N", 0.5, 0.8333, 0.4228], ["N", 0.5, 0.3333, 0.4228], ["N", 0.6667, 0.6667, 0.4228], ["N", 0.8333, 1.0, 0.4228], ["N", 0.6667, 0.1667, 0.4228], ["N", 0.8333, 0.5, 0.4228], ["N", 0.0, 0.8333, 0.4228], ["N", 1.0, 0.3333, 0.4228], ["Ga", 0.1667, 0.6667, 0.3855], ["Ga", 0.3333, 1.0, 0.3855], ["Ga", 0.1667, 0.1667, 0.3855], ["Ga", 0.3333, 0.5, 0.3855], ["Ga", 0.5, 0.8333, 0.3855], ["Ga", 0.5, 0.3333, 0.3855], ["Ga", 0.6667, 0.6667, 0.3855], ["Ga", 0.8333, 1.0, 0.3855], ["Ga", 0.6667, 0.1667, 0.3855], ["Ga", 0.8333, 0.5, 0.3855], ["Ga", 0.0, 0.8333, 0.3855], ["Ga", 1.0, 0.3333, 0.3855], ["N", 0.0, 0.5, 0.3734], ["N", 0.1667, 0.8333, 0.3734], ["N", 0.0, 0.0, 0.3734], ["N", 0.1667, 0.3333, 0.3734], ["N", 0.3333, 0.6667, 0.3734], ["N", 0.3333, 0.1667, 0.3734], ["N", 0.5, 0.5, 0.3734], ["N", 0.6667, 0.8333, 0.3734], ["N", 0.5, 0.0, 0.3734], ["N", 0.6667, 0.3333, 0.3734], ["N", 0.8333, 0.6667, 0.3734], ["N", 0.8333, 0.1667, 0.3734], ["Ga", 0.0, 0.5, 0.3361], ["Ga", 0.1667, 0.8333, 0.3361], ["Ga", 0.0, 0.0, 0.3361], ["Ga", 0.1667, 0.3333, 0.3361], ["Ga", 0.3333, 0.6667, 0.3361], ["Ga", 0.3333, 0.1667, 0.3361], ["Ga", 0.5, 0.5, 0.3361], ["Ga", 0.6667, 0.8333, 0.3361], ["Ga", 0.5, 0.0, 0.3361], ["Ga", 0.6667, 0.3333, 0.3361], ["Ga", 0.8333, 0.6667, 0.3361], ["Ga", 0.8333, 0.1667, 0.3361], ["N", 0.1667, 0.6667, 0.324], ["N", 0.3333, 1.0, 0.324], ["N", 0.1667, 0.1667, 0.324], ["N", 0.3333, 0.5, 0.324], ["N", 0.5, 0.8333, 0.324], ["N", 0.5, 0.3333, 0.324], ["N", 0.6667, 0.6667, 0.324], ["N", 0.8333, 1.0, 0.324], ["N", 0.6667, 0.1667, 0.324], ["N", 0.8333, 0.5, 0.324], ["N", 0.0, 0.8333, 0.324], ["N", 1.0, 0.3333, 0.324], ["H", 0.3333, 1.0, 0.3046], ["H", 0.1667, 0.1667, 0.3046], ["H", 0.3333, 0.5, 0.3046], ["H", 0.5, 0.8333, 0.3046], ["H", 0.6667, 0.6667, 0.3046], ["H", 0.6667, 0.1667, 0.3046], ["H", 0.8333, 0.5, 0.3046], ["H", 0.0, 0.8333, 0.3046], ["H", 1.0, 0.3333, 0.3046], ["Ga", 0.9926, 0.4971, 0.9981], ["Ga", 0.165, 0.8357, 0.0052], ["Ga", 0.999, 0.0107, 0.9982], ["Ga", 0.1725, 0.3385, 0.9989], ["Ga", 0.3307, 0.6701, 0.9978], ["Ga", 0.3243, 0.1646, 0.9973], ["Ga", 0.5005, 0.5008, 0.0076], ["Ga", 0.6624, 0.8336, 0.9969], ["Ga", 0.502, 0.0064, 0.9985], ["Ga", 0.6669, 0.3376, 0.9974], ["Ga", 0.8411, 0.6733, 0.9981], ["Ga", 0.8365, 0.168, 0.0084], ["N", 0.1605, 0.665, 0.0116], ["N", 0.3333, 0.0031, 0.0119], ["N", 0.1657, 0.1707, 0.0126], ["N", 0.3362, 0.5075, 0.0131], ["N", 0.4984, 0.8366, 0.0113], ["N", 0.4972, 0.3298, 0.0114], ["N", 0.6711, 0.67, 0.0113], ["N", 0.8269, 0.9956, 0.013], ["N", 0.6703, 0.175, 0.0124], ["N", 0.8301, 0.5028, 0.0119], ["N", 0.0008, 0.8427, 0.0119], ["N", 0.0047, 0.3375, 0.0125], ["Ga", 0.166, 0.6651, 0.0492], ["Ga", 0.3346, 0.0017, 0.0493], ["Ga", 0.1666, 0.1671, 0.0488], ["Ga", 0.3316, 0.5011, 0.0499], ["Ga", 0.5, 0.8337, 0.0481], ["Ga", 0.4995, 0.3302, 0.0493], ["Ga", 0.6699, 0.6698, 0.0493], ["Ga", 0.8324, 0.9967, 0.0499], ["Ga", 0.6648, 0.1678, 0.0497], ["Ga", 0.8327, 0.5002, 0.0485], ["Ga", 0.9989, 0.8348, 0.0493], ["Ga", 0.0034, 0.3365, 0.0498], ["N", 0.0, 0.5, 0.0616], ["N", 0.1667, 0.8333, 0.0616], ["N", 0.0, 0.0, 0.0616], ["N", 0.1667, 0.3333, 0.0616], ["N", 0.3333, 0.6667, 0.0616], ["N", 0.3333, 0.1667, 0.0616], ["N", 0.5, 0.5, 0.0616], ["N", 0.6667, 0.8333, 0.0616], ["N", 0.5, 0.0, 0.0616], ["N", 0.6667, 0.3333, 0.0616], ["N", 0.8333, 0.6667, 0.0616], ["N", 0.8333, 0.1667, 0.0616], ["Ga", 0.0, 0.5, 0.0988], ["Ga", 0.1667, 0.8333, 0.0988], ["Ga", 0.0, 0.0, 0.0988], ["Ga", 0.1667, 0.3333, 0.0988], ["Ga", 0.3333, 0.6667, 0.0988], ["Ga", 0.3333, 0.1667, 0.0988], ["Ga", 0.5, 0.5, 0.0988], ["Ga", 0.6667, 0.8333, 0.0988], ["Ga", 0.5, 0.0, 0.0988], ["Ga", 0.6667, 0.3333, 0.0988], ["Ga", 0.8333, 0.6667, 0.0988], ["Ga", 0.8333, 0.1667, 0.0988], ["N", 0.1667, 0.6667, 0.111], ["N", 0.3333, 1.0, 0.111], ["N", 0.1667, 0.1667, 0.111], ["N", 0.3333, 0.5, 0.111], ["N", 0.5, 0.8333, 0.111], ["N", 0.5, 0.3333, 0.111], ["N", 0.6667, 0.6667, 0.111], ["N", 0.8333, 1.0, 0.111], ["N", 0.6667, 0.1667, 0.111], ["N", 0.8333, 0.5, 0.111], ["N", 0.0, 0.8333, 0.111], ["N", 1.0, 0.3333, 0.111], ["Ga", 0.1667, 0.6667, 0.1482], ["Ga", 0.3333, 1.0, 0.1482], ["Ga", 0.1667, 0.1667, 0.1482], ["Ga", 0.3333, 0.5, 0.1482], ["Ga", 0.5, 0.8333, 0.1482], ["Ga", 0.5, 0.3333, 0.1482], ["Ga", 0.6667, 0.6667, 0.1482], ["Ga", 0.8333, 1.0, 0.1482], ["Ga", 0.6667, 0.1667, 0.1482], ["Ga", 0.8333, 0.5, 0.1482], ["Ga", 0.0, 0.8333, 0.1482], ["Ga", 1.0, 0.3333, 0.1482], ["N", 0.0, 0.5, 0.1604], ["N", 0.1667, 0.8333, 0.1604], ["N", 0.0, 0.0, 0.1604], ["N", 0.1667, 0.3333, 0.1604], ["N", 0.3333, 0.6667, 0.1604], ["N", 0.3333, 0.1667, 0.1604], ["N", 0.5, 0.5, 0.1604], ["N", 0.6667, 0.8333, 0.1604], ["N", 0.5, 0.0, 0.1604], ["N", 0.6667, 0.3333, 0.1604], ["N", 0.8333, 0.6667, 0.1604], ["N", 0.8333, 0.1667, 0.1604], ["Ga", 0.0, 0.5, 0.1976], ["Ga", 0.1667, 0.8333, 0.1976], ["Ga", 0.0, 0.0, 0.1976], ["Ga", 0.1667, 0.3333, 0.1976], ["Ga", 0.3333, 0.6667, 0.1976], ["Ga", 0.3333, 0.1667, 0.1976], ["Ga", 0.5, 0.5, 0.1976], ["Ga", 0.6667, 0.8333, 0.1976], ["Ga", 0.5, 0.0, 0.1976], ["Ga", 0.6667, 0.3333, 0.1976], ["Ga", 0.8333, 0.6667, 0.1976], ["Ga", 0.8333, 0.1667, 0.1976], ["N", 0.1667, 0.6667, 0.2098], ["N", 0.3333, 1.0, 0.2098], ["N", 0.1667, 0.1667, 0.2098], ["N", 0.3333, 0.5, 0.2098], ["N", 0.5, 0.8333, 0.2098], ["N", 0.5, 0.3333, 0.2098], ["N", 0.6667, 0.6667, 0.2098], ["N", 0.8333, 1.0, 0.2098], ["N", 0.6667, 0.1667, 0.2098], ["N", 0.8333, 0.5, 0.2098], ["N", 0.0, 0.8333, 0.2098], ["N", 1.0, 0.3333, 0.2098], ["H", 0.3333, 1.0, 0.2292], ["H", 0.1667, 0.1667, 0.2292], ["H", 0.3333, 0.5, 0.2292], ["H", 0.5, 0.8333, 0.2292], ["H", 0.6667, 0.6667, 0.2292], ["H", 0.6667, 0.1667, 0.2292], ["H", 0.8333, 0.5, 0.2292], ["H", 0.0, 0.8333, 0.2292], ["H", 1.0, 0.3333, 0.2292], ["O", 0.144, 0.4211, 0.7953], ["Sr", 0.6368, 0.2353, 0.59], ["Sr", 0.2515, 0.2706, 0.8193], ["Sr", 0.1064, 0.4503, 0.7066], ["Sr", 0.3333, 0.9382, 0.6012], ["O", 0.3222, 0.5781, 0.6827], ["O", 0.5135, 0.2504, 0.7525], ["O", 0.3899, 0.1578, 0.8294], ["Zr", 0.5214, 0.1652, 0.8552], ["O", 0.0453, 0.6369, 0.7009], ["O", 0.1783, 0.3456, 0.5689], ["Sr", 0.782, 0.0604, 0.7128], ["O", 0.9016, 0.4729, 0.9135], ["O", 0.4365, 0.9619, 0.8583], ["Sr", 0.6185, 0.4931, 0.768], ["Sr", 0.5584, 0.8732, 0.8811], ["Sr", 0.4643, 0.1877, 0.9302], ["O", 0.13, 0.4961, 0.6134], ["O", 0.8686, 0.9746, 0.7516], ["Sr", 0.7388, 0.7421, 0.7277], ["O", 0.8097, 0.2773, 0.7324], ["O", 0.5295, 0.0487, 0.9656], ["O", 0.6842, 0.5646, 0.9248], ["O", 0.0568, 0.2639, 0.8554], ["O", 0.1825, 0.2771, 0.7325], ["Sr", 0.8068, 0.159, 0.6454], ["O", 0.7467, 0.9265, 0.6343], ["O", 0.2949, 0.1514, 0.9638], ["O", 0.6536, 0.814, 0.9629], ["O", 0.7382, 0.7344, 0.7851], ["O", 0.7945, 0.923, 0.8231], ["Sr", 0.621, 0.8826, 0.7795], ["O", 0.9564, 0.2277, 0.6829], ["Sr", 0.3905, 0.1449, 0.6524], ["O", 0.3213, 0.3282, 0.9199], ["O", 0.0878, 0.892, 0.7814], ["O", 0.2259, 0.0701, 0.6178], ["O", 0.4955, 0.6291, 0.746], ["Zr", 0.8133, 0.5173, 0.9421], ["Zr", 0.6441, 0.1759, 0.7547], ["Sr", 0.8544, 0.863, 0.9316], ["O", 0.2133, 0.5923, 0.7465], ["Sr", 0.7454, 0.7424, 0.6621], ["Sr", 0.0706, 0.7123, 0.7511], ["Sr", 0.6081, 0.5717, 0.5953], ["O", 0.6629, 0.3488, 0.9623], ["Zr", 0.1483, 0.1891, 0.9405], ["O", 0.3004, 0.2695, 0.6741], ["O", 0.4707, 0.244, 0.8845], ["Sr", 0.1947, 0.5159, 0.8393], ["O", 0.0049, 0.2438, 0.9263], ["O", 0.0454, 0.0288, 0.5724], ["Sr", 0.213, 0.8787, 0.8332], ["Sr", 0.2539, 0.1231, 0.7552], ["O", 0.3064, 0.9063, 0.6703], ["O", 0.1669, 0.9372, 0.7214], ["O", 0.8481, 0.3362, 0.613], ["Sr", 0.2334, 0.4068, 0.6455], ["O", 0.035, 0.1208, 0.7946], ["O", 0.0955, 0.0323, 0.9169], ["O", 0.9955, 0.8829, 0.6732], ["Zr", 0.3206, 0.5471, 0.7745], ["Sr", 0.9646, 0.9411, 0.6181], ["Sr", 0.0007, 0.2534, 0.7625], ["Sr", 0.8805, 0.1861, 0.8225], ["Sr", 0.8724, 0.2012, 0.8871], ["O", 0.0821, 0.6435, 0.8484], ["O", 0.4098, 0.437, 0.7892], ["O", 0.6604, 0.5604, 0.6942], ["O", 0.7461, 0.6657, 0.8575], ["O", 0.6415, 0.0646, 0.9134], ["O", 0.5084, 0.0057, 0.5691], ["Zr", 0.1278, 0.833, 0.6892], ["Sr", 0.097, 0.1213, 0.695], ["O", 0.0048, 0.4757, 0.5671], ["O", 0.83, 0.5967, 0.7433], ["O", 0.566, 0.9849, 0.7413], ["O", 0.8235, 0.1659, 0.5709], ["O", 0.9532, 0.4582, 0.965], ["Zr", 0.2327, 0.2128, 0.5933], ["Sr", 0.9707, 0.5962, 0.6031], ["O", 0.4565, 0.6743, 0.9098], ["O", 0.4177, 0.774, 0.6129], ["O", 0.8071, 0.9464, 0.8838], ["O", 0.3867, 0.4736, 0.8493], ["Sr", 0.7984, 0.4689, 0.7074], ["O", 0.7035, 0.4908, 0.5595], ["Sr", 0.418, 0.4473, 0.7054], ["O", 0.888, 0.6938, 0.9644], ["Sr", 0.2002, 0.1728, 0.8788], ["O", 0.7368, 0.262, 0.8529], ["O", 0.3723, 0.1976, 0.569], ["O", 0.0546, 0.2067, 0.615], ["Sr", 0.4612, 0.5457, 0.9451], ["O", 0.4124, 0.7004, 0.7994], ["Sr", 0.419, 0.7588, 0.7185], ["Sr", 0.4651, 0.8201, 0.656], ["Zr", 0.8651, 0.8748, 0.8546], ["O", 0.5575, 0.0994, 0.6276], ["Zr", 0.925, 0.918, 0.7852], ["Sr", 0.5677, 0.6262, 0.8218], ["O", 0.9763, 0.0469, 0.9659], ["O", 0.2103, 0.3696, 0.9659], ["O", 0.0666, 0.9562, 0.8524], ["O", 0.3147, 0.6642, 0.9641], ["Sr", 0.8678, 0.5266, 0.867], ["Sr", 0.7854, 0.1858, 0.9481], ["Sr", 0.291, 0.6157, 0.5822], ["Zr", 0.9962, 0.3227, 0.593], ["Sr", 0.1298, 0.4927, 0.9339], ["O", 0.7327, 0.1494, 0.785], ["Sr", 0.4858, 0.856, 0.9401], ["Sr", 0.514, 0.4984, 0.8865], ["O", 0.5876, 0.7311, 0.5656], ["Sr", 0.6408, 0.9278, 0.5948], ["O", 0.6391, 0.8467, 0.6932], ["O", 0.8176, 0.6806, 0.6183], ["O", 0.3783, 0.3877, 0.6105], ["O", 0.1654, 0.7772, 0.5714]]}, "definitions": "The barrier for holes is the channel's valence edge less the insulator's, and that for electrons is the insulator's conduction edge less the channel's. By our own rule, the glass's valence edge passes over one filled level for every 20 anions, which in oxides usually puts it 0.2 to 0.7 eV under the highest, and with nitrogen can put it further. Its conduction edge passes over up to as many empty levels that are spread over fewer than ten atoms.", "run_times": ["r²SCAN and HSE06 on the channel's crystal (4 atoms): 11 s on 16 vCPUs (Intel Xeon).", "melt, quench and vibrations of the glass with PET-MAD, 6 runs (99 atoms): 1,773 to 1,857 s each on 4 vCPUs (AMD EPYC).", "r²SCAN relaxation of the glass in the DFT code, 6 runs (99 atoms): 308 to 1,218 s each on 16 vCPUs (AMD EPYC, Intel Xeon).", "levels of the glass in the DFT code, once with HSE06 and twice with dielectric-dependent PBE0, 6 runs (99 atoms): 259 to 737 s each on 16 vCPUs (AMD EPYC, Intel Xeon).", "melt and quench of the insulator on the channel with PET-MAD, 10 runs (287 atoms): 1,394 to 1,712 s each on 16 vCPUs (AMD EPYC).", "r²SCAN relaxation of the stack in the DFT code, 10 runs (377 atoms): 481 to 1,239 s each on 16 vCPUs (AMD EPYC, Intel Xeon)."]}